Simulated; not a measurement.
{"step": "SiHN(CH3)2* → SiN(CH3)2* + H*", "face": "Mo(321)", "about": "Part of a network of reactions for the thermal atomic layer deposition of Mo on itself. The slab was cut from the crystal at rev-vdW-DF2's lattice (a = 3.149 Å), and is 8.2 Å thick, with its lowest 45% of atoms held. It has narrow (110) terraces, between close-packed steps. In rev-vdW-DF2's tests of this slab with Cl, CO and an adatom, a finer k-mesh than the energies' moved an energy of adsorption by up to 0.02 eV (0.9%), a wider cell (where the site was the same) by 0.010 eV (0.5%), and more held layers by 0.007 eV (0.4%), where the percentages are of those energies' mean size.", "method": "Plane-wave PAW DFT in our DFT code. rev-vdW-DF2 made the structures and vibrations, from starts that learned potentials proposed, and r²SCAN+rVV10, optB88-vdW and RPBE are single points on those structures. optB88-vdW is close kin to rev-vdW-DF2, so their agreement shows little, and RPBE has no dispersion, so it binds large fragments too weakly. A star marks what is adsorbed. Each fragment is alone in its cell on a clean face, where a film that grows is crowded and rough. Energies are electronic, with no zero-point energy unless they say so. The slab is Mo66, with its lowest 30 atoms held, in a cell of 1.11 nm² by 25 Å, with a dipole correction. Its k-mesh is 2×2 shifted for structures and 3×3 for energies, which are extrapolated from a Gaussian smearing of 0.2 eV. Each energy had a search for lower electronic states. rev-vdW-DF2's also tested for a magnet, and the other methods have spin only where it found one. Wavenumbers are with the slab held still, so by the reduced mass the stretch of a bond to one of its atoms is too low, by up to about half where that atom is much the lighter. Reactants and products are each at their lowest found, and apart, from runs that aren't among those timed here. Atoms count as bonded within 1.22 times the sum of their covalent radii plus 0.1 Å, and hollows of different stacking aren't told apart.", "search": "The learned potential PET-MAD began 18 scans and 40 guesses with the bonds half made, and refined the lowest, which it also tried at 24 other places. Another learned potential climbed from 32 copies of the lowest tops. DFT tried 2 of the lowest paths, and a lower one may exist. Moves between sites and conformers are taken to be faster than the step. One calculator jumped between all these structures, which is the likely cause of any warning on its trajectory's energy.", "known_errors": ["Against 15 barriers of small molecules on Ru, Rh, Ir and NiAl, derived from measurements (three are those of functionals that match molecular beams, one of them RPBE), the mean absolute error was 0.41 eV (46% of the mean size) in rev-vdW-DF2, 0.50 (55%) in r²SCAN+rVV10, 0.35 (39%) in optB88-vdW and 0.16 (18%) in RPBE. On average rev-vdW-DF2 put the 7 from the gas 0.56 eV (77%) too low, the 5 splittings on the surface 0.29 eV (31%) too low and the 3 recombinations 0.28 eV (22%) too high. In rev-vdW-DF2, 29 differences between them of over 0.2 eV (0.87 on average) were 58% off, and 86% had the right sign. So rev-vdW-DF2 missed our pass mark (0.2 eV and 25%, with differences under 50% off and 85% right in sign). RPBE met it. Trends between faces are barely tested. No measured case had a halogen, a precursor or a large ligand, or was on Mo or a silicide.", "A random 162 steps were searched again on PET-MAD alone, about three times as hard and from another seed. In rev-vdW-DF2 its top was over 0.1 eV lower (about 14% of a typical barrier) in 24, and that much higher in 11. Only 10 of the lower ones were converged saddles that lead to the products, and those were at most 0.5 eV lower.", "As a test of the program alone, VASP made r²SCAN+rVV10 single points on the same structures for 1099 steps of smaller fragments without spin. Its barriers differed from our DFT code's by a mean 0.004 eV (0.6% of their mean size), and by at most 0.03."], "outcome": "The top is a saddle that was converged on DFT's forces, with a negative curvature along its mode. DFT relaxations from its two sides gave the structures before and after it. Those could stop at 0.05 eV/Å, so either may be a shelf and no true minimum.", "top_above_the_reactants_eV": {"rev-vdW-DF2": 0.08, "r²SCAN+rVV10": 0.08, "optB88-vdW": 0.09, "RPBE": 0.05, "range": "0.04 eV, of values near zero (0.01 eV without RPBE)"}, "reaction_energy_eV": {"rev-vdW-DF2": -0.6, "r²SCAN+rVV10": -0.65, "optB88-vdW": -0.62, "RPBE": -0.64, "range": "0.05 eV, 8% of their mean size (0.05 eV without RPBE)", "signs": "agree"}, "rates": {"about": "By transition-state theory, at kT/h over the highest in free energy of the top and the two sides, with no tunnelling, diffusion or count of equivalent paths. Where two fragments meet, a constant is per site, and is to be multiplied by both coverages. The adsorbate's atoms vibrate harmonically on a rigid slab, with imaginary modes and those under 50 cm⁻¹ raised to that, which understates the entropy of what is loosely bound.", "°C": [200, 300, 400], "forward": {"rev-vdW-DF2_zero_point_change_to_the_top_eV": -0.06, "rev-vdW-DF2_prefactor_over_the_top_at_300_°C_per_s": "1.3e+13", "log10_rate_constant_per_s": {"rev-vdW-DF2": [12.9, 13.0, 13.0], "r²SCAN+rVV10": [12.8, 12.9, 13.0], "optB88-vdW": [12.8, 12.9, 13.0], "RPBE": [13.0, 13.1, 13.1], "range": [0.2, 0.2, 0.1], "range_without_RPBE": [0.1, 0.1, 0.0]}}, "backward": {"rev-vdW-DF2_zero_point_change_to_the_top_eV": -0.05, "rev-vdW-DF2_prefactor_over_the_top_at_300_°C_per_s": "1.1e+13", "log10_rate_constant_per_s": {"rev-vdW-DF2": [6.3, 7.6, 8.4], "r²SCAN+rVV10": [5.7, 7.1, 8.0], "optB88-vdW": [6.1, 7.3, 8.2], "RPBE": [6.1, 7.4, 8.3], "range": [0.6, 0.5, 0.4], "range_without_RPBE": [0.6, 0.5, 0.4]}}}, "in_rev-vdW-DF2": {"apart": {"SiHN(CH3)2*": "N to 1 Mo; Si to 5 Mo; H to 1 Mo", "SiN(CH3)2*": "N to 1 Mo; Si to 5 Mo", "H*": "H to 2 Mo"}, "along_the_path": {"before": {"eV_against_the_top_on_the_structures_mesh": -0.08, "parting_Si10–H11_Å": 1.7, "bonded": "N to 1 Mo; Si to 5 Mo; H to 1 Mo"}, "top": {"eV_against_the_top_on_the_structures_mesh": 0.0, "parting_Si10–H11_Å": 2.05, "bonded": "N to 1 Mo; Si to 5 Mo; H to 1 Mo"}, "after": {"eV_against_the_top_on_the_structures_mesh": -0.55, "parting_Si10–H11_Å": 3.46, "bonded": "N to 1 Mo; Si to 5 Mo; H to 3 Mo"}}, "at_the_top": {"bonds_to_the_slab_Å": {"N5–Mo(s)": [2.44], "Si10–Mo(s)": [2.44, 2.45, 2.64, 2.7, 3.08], "H11–Mo(s)": [1.82]}, "own_bonds_Å": {"C1–N5": 1.47, "N5–C6": 1.48, "N5–Si10": 1.8}, "bader_charge_e": -0.57, "bader_charges_e": {"C1": 0.31, "N5": -1.39, "C6": 0.29, "Si10": 0.51}, "work_function_eV": {"clean": 4.45, "with_it": 3.78}, "d_band_centre_of_the_bonded_atoms_when_clean_eV": -0.21, "largest_move_of_a_slab_atom_Å": 0.15, "wavenumbers_cm-1": "595i 67 99 127 173 205 226 236 264 313 329 368 404 610 907 1015 1073 1110 1125 1213 1379 1402 1404 1430 1433 1447 1493 2877 2896 2933 2961 2981 3002", "structure_Å": "C1 0.00 0.00 2.98; H2 -0.82 0.51 2.45; H3 -0.41 -0.89 3.48; H4 0.39 0.70 3.74; N5 1.06 -0.39 2.03; C6 2.21 -0.97 2.76; H7 3.02 -1.21 2.05; H8 2.59 -0.26 3.52; H9 1.89 -1.90 3.27; Si10 1.42 0.66 0.61; H11 3.03 1.83 1.12; Mo(s) 0.36 -1.70 0.11; Mo(s) 2.31 -0.90 -1.41; Mo(s) 0.27 1.01 -1.53; Mo(s) 1.22 3.44 -0.71; Mo(s) 3.30 1.53 -0.66"}}, "run_times": ["a search for a fragment's poses with the learned potential PET-MAD (77 atoms): 365 s on 16 vCPUs (AMD EPYC).", "a search for a step's saddles with the learned potential PET-MAD (77 atoms): 587 s on 16 vCPUs (Intel Xeon).", "rev-vdW-DF2 search for a saddle and its ends in our DFT code, with the learned potential PET-MAD choosing the steps (77 atoms): 537 s on 16 vCPUs (AMD EPYC).", "rev-vdW-DF2 relaxation of a slab in our DFT code (66 atoms): 29 s on 16 vCPUs (AMD EPYC).", "rev-vdW-DF2 single point on a slab in our DFT code, with a search for lower electronic states, 3 runs (66 to 77 atoms): 16 to 423 s each on 16 vCPUs (AMD EPYC).", "r²SCAN+rVV10 single point on a slab in our DFT code, with a search for lower electronic states, 2 runs (66 to 77 atoms): 117 to 373 s each on 16 vCPUs (AMD EPYC, Intel Xeon).", "optB88-vdW single point on a slab in our DFT code, with a search for lower electronic states, 2 runs (66 to 77 atoms): 36 to 99 s each on 16 vCPUs (AMD EPYC).", "RPBE single point on a slab in our DFT code, with a search for lower electronic states, 2 runs (66 to 77 atoms): 34 to 49 s each on 16 vCPUs (AMD EPYC).", "searches for saddles and their ends with a learned potential, and not DFT (77 atoms): 24 s on one shared H100.", "rev-vdW-DF2 force constants of an adsorbate by finite differences in our DFT code, 2 runs (77 atoms): 1,085 to 1,337 s each on 16 vCPUs (Intel Xeon)."]}